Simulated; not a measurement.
{"formula": "LaScZn2", "space_group": "Fm-3m", "property": "a calculation that gave no result", "of": {"calculation": "magnetocrystalline anisotropy", "settings": {"functional": "r2SCAN", "self-consistent": false}}, "method": {"name": "magnetocrystalline anisotropy, for the crystal as relaxed in r²SCAN", "program": "dft"}, "caution": "The crystal's structure or ground state is in some doubt; see the notes after the results.", "structure": {"cell": {"a": 7.14}, "sites": [["La", "4a", 0, 0, 0], ["Sc", "4b", 0.5, 0.5, 0.5], ["Zn", "8c", 0.25, 0.25, 0.25]], "relaxed_in": "r²SCAN", "starting_structure": "a calculated one from the Alexandria database"}, "ground_state": {"method": "r²SCAN", "program": "dft", "energy_above_hull_meV_per_atom": 74, "magnetic_order": "ferromagnetic", "kind_of_order_is_decided_in_this_method": false}, "notes_on_the_results": {"notes": ["No orbital moments are given, since the spins' response to spin–orbit coupling could not be solved. By its cubic symmetry the crystal has no anisotropy of second order.", "The remaining notes are on the crystal's structure and ground state.", "The magnetic order is undecided, since the lowest states are too close to rank with confidence. DFT often gives a metal weak moments that the real one lacks, so this one's may not be real."]}, "run_times": {"this_calculation": ["r²SCAN single point with force-theorem magnetic anisotropy, stopped by an error (4 atoms, 432 k-points, spin-polarised): 6 s on 16 vCPUs (AMD EPYC)."]}}